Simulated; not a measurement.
{"formula": "NiI2", "space_group": "R-3m", "property": "relaxed structure and ground state", "method": {"name": "PBE0", "program": "dft", "in_general": "The crystal is relaxed with density functional theory in a plane-wave PAW code, using PBE0, a hybrid functional with a quarter of exact exchange, with spin. DFT starts from a learned potential's guess (PET-MAD or PET-OMat) where that lies near the starting structure, and from the starting structure too where the guess goes far. A few collinear magnetic orders are tried wherever a moment survives, and the relaxation keeps the starting symmetry unless such an order lowers it. All this is at 0 K, for perfectly ordered crystals, without zero-point energy, spin–orbit coupling, a Hubbard U or long-range dispersion forces. Here r²SCAN relaxes each crystal first and searches its magnetic orders. PBE0 then relaxes it again on a coarser k-mesh, and its energy is corrected to the usual mesh by the change that r²SCAN shows between the two. In HSE06, where we tested it, that leaves an error of about 2 meV per atom in an insulator, and up to 20 in a metal. Where both functionals give a crystal no moments and a gap of over 0.15 eV, and r²SCAN shows that the coarser mesh displaces its structure, that is corrected in the same way.", "caveats": ["Elemental Ni's magnetic order and energy are in doubt, since its d orbitals have several states. In our tests in HSE06, a ferromagnet of lower symmetry lay 0.05 eV per atom below the cubic one that was compared.", "Spin–orbit coupling, which is left out, may narrow this gap. In our tests on 207 iodides, pooled over methods from PBE and r²SCAN to hybrids and G₀W₀, it took 0.2 eV off the gap in the median, and up to 0.5."]}, "notes": ["Elemental Ni's magnetic order and energy are in doubt, since its d orbitals have several states. In our tests in HSE06, a ferromagnet of lower symmetry lay 0.05 eV per atom below the cubic one that was compared."], "values": {"volume_Å3_per_atom": 33.82, "density_g_per_cm3": 5.11, "formation_energy_eV_per_atom": -0.638, "band_gap_eV": 3.17, "least_direct_gap_eV": 3.26, "magnetic_order": "antiferromagnetic", "net_spin_moment_μB_per_formula_unit": 0.0, "largest_atomic_spin_moment_μB": 1.55}, "structure": {"cell": {"a": 3.97, "c": 22.304}, "sites": [["Ni", "3a", 0, 0, 0], ["I", "6c", 0, 0, 0.2643]], "relaxed_in": "PBE0", "starting_structure": "a calculated one from the Materials Project", "before_relaxation": {"space_group": "R-3m", "cell": {"a": 3.955, "c": 21.024}, "sites": [["Ni", "3a", 0, 0, 0], ["I", "6c", 0, 0, 0.2605]]}}, "notes_on_the_results": {"notes": ["Relaxed NiI₂: space group R-3m, 3 atoms in the primitive cell, 33.82 Å³ per atom, 5.11 g/cm³", "Neighbours: Ni has 6 I at 2.76 Å [NiI₆ octahedron]. I has 3 Ni at 2.76 Å. The shortest Ni–Ni distance is 3.97 Å.", "The strongest bonds, judged by their lengths, form layers, and the shortest contact between those is I–I at 4.92 Å.", "Formation energy: −0.638 eV per atom, from fcc Ni (space group Fm-3m, antiferromagnetic in the lowest state that our search found in PBE0, unlike the real metal) and solid I₂ (space group Cmce).", "Magnetism: antiferromagnetic, with no net moment. Spins are parallel out to 6.88 Å, and opposed in all of the Ni–Ni pairs at 7.78 Å and in none at 7.94 Å. The spins form alternating (001) layers, 7.4 Å apart. The moments within atomic spheres, whose radii are about 0.4 of each atom's shortest bond and so grow with it, are Ni ±1.55, I ±0.15 μB. r²SCAN searched the magnetic orders from six collinear starts, and its best with opposed spins was then relaxed in PBE0, as were parallel spins. In PBE0 it lies 0.4 meV per Ni below them, give or take 12 on these k-meshes, which is too little to rank them. So that difference isn't given as the energy between orders. In r²SCAN itself, the best order with opposed spins lies 5.2 meV per Ni below parallel spins.", "r²SCAN had relaxed the crystal to 31.09 Å³ per atom.", "Band gap (PBE0): 3.17 eV, indirect. The least direct gap is 3.26 eV. That is in the zone of the magnetic cell, which is twice as large as the crystal's primitive cell and folds its bands. Spin–orbit coupling, which is left out, may narrow this gap. In our tests on 207 iodides, pooled over methods from PBE and r²SCAN to hybrids and G₀W₀, it took 0.2 eV off the gap in the median, and up to 0.5. On this structure r²SCAN's gap is 1.20 eV, and its least direct gap is 1.38 eV."]}, "run_times": {"this_calculation": ["r²SCAN single point, 13 runs: from 4 s (3 atoms, 64 k-points, spin-polarised, light settings) to 52 s (6 atoms, 64 k-points, spin-polarised, light settings) on 4 vCPUs, summing to 2.9 min.", "r²SCAN relaxation, 3 runs (3 atoms, spin-polarised): from 28 s (500 k-points, 2 steps) to 45 s (100 k-points, 12 steps) on 4 vCPUs (Intel Xeon), summing to 1.8 min.", "r²SCAN relaxation (6 atoms, 256 k-points, spin-polarised, 8 steps): 79 s on 16 vCPUs (Intel Xeon).", "PBE0 single point, 4 runs (spin-polarised): from 49 s (3 atoms, 98 k-points) to 75 s (6 atoms, 49 k-points) on 16 vCPUs, summing to 4.0 min.", "PBEsol+U single point, 2 runs (spin-polarised): 3 s (6 atoms, 16 k-points) and 4 s (3 atoms, 32 k-points) on 4 vCPUs.", "PBE0 relaxation, 4 runs (spin-polarised): from 76 s (3 atoms, 50 k-points, 4 steps) to 10 min (3 atoms, 98 k-points, 11 steps) on 16 vCPUs (AMD EPYC), summing to 22 min.", "r²SCAN single point with band energies, 4 runs (6 atoms, 200 k-points, spin-polarised): from 16 s (bands at 12 k-points) to 22 s (bands at 52 k-points) on 4 vCPUs (AMD EPYC), summing to 73 s.", "PBE0 single point with band energies (6 atoms, 49 k-points, bands at 5 k-points, spin-polarised): 76 s on 16 vCPUs (AMD EPYC).", "Together these used 8.1 vCPU-hours."]}}